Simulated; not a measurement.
{"formula": "CaHf(PO4)2", "space_group": "P-3m1", "property": "electric field gradients and quadrupole couplings", "method": {"name": "r²SCAN", "program": "dft", "known_error": "In our tests on 74 crystals, 83 quadrupole couplings of various elements lay typically 10% from the measured ones, and within 25% four times in five, though small ones can be far off."}, "notes": ["The gradients are for atoms at rest. Vzz is the tensor's principal value of largest size. A coupling is the size of eQVzz/h, for the isotope's tabulated quadrupole moment Q (Stone, IAEA, INDC(NDS)-0833, 2021). A site's number counts its element's sites in the structure's order.", "Spin–orbit coupling is left out, which can move the gradients at and beside Hf. In our tests it moved some heavy elements' by next to nothing, and Bi's in Bi₂Se₃ by over half.", "The remaining notes are on the crystal's structure and ground state.", "The gap in r²SCAN is typically 20 to 30% too narrow, by our tests."], "caution": "The crystal's structure or ground state is in some doubt; see the notes after the results.", "structure": {"cell": {"a": 5.203, "c": 6.696}, "sites": [["Ca", "1a", 0, 0, 0], ["Hf", "1b", 0, 0, 0.5], ["P", "2d", "1/3", "2/3", 0.2178], ["O", "2d", "1/3", "2/3", -0.0054], ["O", "6i", 0.1735, 0.8265, 0.3024]], "relaxed_in": "r²SCAN", "starting_structure": "a calculated one from the Alexandria database"}, "values": {"sites": {"Ca": {"Vzz_1e21_V_per_m2": -2.49, "asymmetry": 0.0, "isotope": "43Ca", "quadrupole_coupling_size_MHz": 2.45, "highest_NQR_line_MHz": 0.526}, "Hf": {"Vzz_1e21_V_per_m2": -15.4, "asymmetry": 0.0, "isotope": "177Hf", "quadrupole_coupling_size_MHz": 1255, "highest_NQR_line_MHz": 269}, "P": {"Vzz_1e21_V_per_m2": -4.28, "asymmetry": 0.0}, "O1": {"Vzz_1e21_V_per_m2": 7.12, "asymmetry": 0.0, "Vzz_axis": "along c (towards a neighbouring P)", "isotope": "17O", "quadrupole_coupling_size_MHz": 4.41, "highest_NQR_line_MHz": 1.32}, "O2": {"Vzz_1e21_V_per_m2": 9.16, "asymmetry": 0.28, "Vzz_axis": "towards a neighbouring P", "isotope": "17O", "quadrupole_coupling_size_MHz": 5.67, "highest_NQR_line_MHz": 1.68}}}, "ground_state": {"method": "r²SCAN", "program": "dft", "energy_above_hull_meV_per_atom": 76, "magnetic_order": "none"}, "notes_on_the_results": {"notes": ["By Löwdin's projections, O1's p orbital along the axis of Vzz holds 1.58 electrons, and the two across it 1.76 each on average; O2's p orbital along the axis of Vzz holds 1.55 electrons, and the two across it 1.78 each on average. These counts move charge from anions to cations, so they compare only between sites with like neighbours, and to about 0.03 electron. In our tests such counts followed large changes of a gradient, but not always those of about 10%.", "The remaining notes are on the crystal's structure and ground state.", "The crystal lies 76 meV per atom above another structure of this formula, one built by analogy with a form of CaZrP₂O₈, in space group Pnma."]}, "run_times": {"this_property": ["r²SCAN single point with electric field gradients (12 atoms, 288 k-points): 17 s on 4 vCPUs (Intel Xeon).", "r²SCAN single point (12 atoms, 288 k-points): 15 s on 4 vCPUs (Intel Xeon).", "Together these used 2.1 vCPU-minutes."]}}